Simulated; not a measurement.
{"formula": "Li6NBr3", "space_group": "Ibca", "property": "point defect", "of": {"defect": "Li vacancy", "site": ["Li", "16f", 0.1066, 0.1114, 0.4646]}, "method": {"name": "HSE06 supercell at one k-point, with the atoms held where r²SCAN left them after a search in PBEsol, and corrected for its size", "program": "VASP 6.6.1, with our DFT code for the band gap and the permittivities, and pydefect 0.10.1 for the correction"}, "notes": ["The remaining notes are on the crystal's structure and ground state.", "The gap in r²SCAN is typically 20 to 30% too narrow, by our tests."], "caution": "Some of these results are doubtful; see the notes after them.", "values": {"host_band_gap_eV": 3.49, "stable_charges": [0, -1], "transition_levels": [{"charges": "0/-1", "above_valence_band_eV": 1.71, "below_conduction_band_eV": 1.78}]}, "structure": {"cell": {"a": 11.409, "b": 11.508, "c": 22.569}, "sites": [["Li", "16f", 0.0649, 0.1058, 0.0578], ["Li", "16f", 0.1066, 0.1114, 0.4646], ["Li", "16f", 0.1123, 0.0667, 0.9465], ["Li", "16f", 0.1358, 0.142, 0.2191], ["Li", "16f", 0.1462, 0.1792, 0.8067], ["Li", "16f", 0.1839, 0.1442, 0.6934], ["N", "8a", 0, 0, 0], ["N", "8b", 0.25, 0.25, 0.25], ["Br", "8c", 0.4713, 0, 0.25], ["Br", "8d", 0.25, 0.2306, 0], ["Br", "8e", 0, 0.25, 0.1368], ["Br", "8e", 0, 0.25, 0.3857], ["Br", "16f", 0.231, 0.0102, 0.127]], "relaxed_in": "r²SCAN", "starting_structure": "a calculated one from the Materials Project"}, "ground_state": {"method": "r²SCAN", "program": "our DFT code", "energy_above_hull_meV_per_atom": 8, "magnetic_order": "none"}, "notes_on_the_results": {"notes": ["Charges from +1 to −1 were calculated, in a supercell of 80 atoms whose images lie 11.4 Å apart. There, at one mean-value k-point, away from Γ, VASP relaxed six defect structures with PBEsol, and then, with r²SCAN, the best at each charge that the defect held. A relaxation stops, often at its first step in the second functional, once it is predicted to gain under 4 meV more in the first or 8 meV in the second, and that gain is counted. One that runs out of steps may have up to 50 meV left. The size correction (after Kumagai and Oba) uses a static permittivity of 8.0 to 8.2 by axis. Of three sites it is on the one that is lowest at a charge of −1, by 0.04 and 0.16 eV in PBEsol. Its other charges were started only there, and on another site its levels may differ. Of the six sites that Li has, only three were calculated.", "VASP then ran HSE06 on two of the defect's structures and on the perfect cell, with the atoms held. Those are the states that were stable in r²SCAN or might become so, and the hybrid hasn't tested any other charge. The valence-band top is the perfect cell's highest level, moved by r²SCAN's step from its k-point to the true top, and the gap of 3.5 eV is HSE06's by our DFT code.", "As the Fermi level rises through the gap, the defect's charge goes from 0 to −1. (0/−1) lies 1.71 eV above the valence-band top and 1.78 eV below the conduction-band bottom. No positive state was found to be stable in the gap.", "Counting from the valence-band top, the study from r²SCAN's energies, in the same gap, has (0/−1) at 1.71 eV.", "At a charge of −1, its nearest N (at first 1.94 Å away) moves about 0.25 Å outwards. At a charge of 0, with one unpaired electron and 89% of the atoms' spin on one N, its nearest N (at first 1.94 Å away) moves about 0.25 Å outwards.", "HSE06 often makes so wide a gap too narrow, by a few tenths of an eV or, in the widest, by over 2 eV, so levels may lie further from one edge or both than is given, and one just inside the true gap may be missed."], "on_the_method": {"known_error": "This sort of defect wasn't checked systematically, but donors' levels deeper than 0.1 eV were 0.3 eV from measured ones on average, and anion vacancies' 0.5 eV."}}, "run_times": {"this_property": ["Our DFT code, r²SCAN single point (80 atoms, 9 k-points): 12 s on 16 vCPUs (AMD EPYC).", "Our DFT code, HSE06 single point (80 atoms, 4 k-points): 5.3 min on 32 vCPUs (AMD EPYC).", "Our DFT code, r²SCAN single point with band energies (80 atoms, 16 k-points, bands at 4 k-points): 20 s on 16 vCPUs (AMD EPYC).", "Our DFT code, r²SCAN DFPT Γ-point phonons, permittivity and Born charges with their ground state (80 atoms, 16 k-points, further k-points of its own for the field's response): 9.6 min on 16 vCPUs (AMD EPYC).", "pydefect, finite-size charge corrections, 7 runs: 2 to 4 s each on 4 vCPUs (AMD EPYC), summing to 18 s.", "Its runs, timed or not, include those on the perfect crystal, and the semilocal search for the defect's structures."]}}